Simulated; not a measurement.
{"film": "amorphous InGaZnO₄ (cooled at 3 K/ps)", "defect": "one added H", "method": "Plane-wave PAW DFT in VASP 6.6.1, with the potentials In_d, Ga_d_GW, Zn, O and H, at 450 eV, in a periodic amorphous cell of about 72 metal atoms, made self-consistent at the one k-point (¼, ¼, ¼). Each run begins with a rough one in PBEsol, which in a charged cell gives a BRMIX warning, as it starts from neutral atoms. Every run is a single point at a structure that r²SCAN relaxed in our DFT code, in a cell that a learned potential had quenched. A defect's structure is a minimum from a search about one site. It needn't be the lowest there, nor its charge the stable one. The cell has one defect for about 100 O, and a uniform background cancels any charge. Its O are matched to the perfect film's by the least movement, which also names any vacant site, and a distance from the defect is from the nearest of that site and its H. r²SCAN and LAK are meta-GGAs, and HSE06 is a screened hybrid. A quadrupole coupling, as NMR sees it, is C_Q = eQV_zz/h, where V_zz is the largest principal value in size of the electric field gradient at the nucleus, with the atoms at rest and no spin. η is that tensor's asymmetry, from 0 to 1, and near 1 the sign of C_Q means little. Q is 2.85783 for ²H, −25.58 for ¹⁷O, 772 for ¹¹⁵In, 107 for ⁷¹Ga and 122 for ⁶⁷Zn, in mb (Pyykkö, Mol. Phys. 116, 1328, 2018), the last good to 8%. The cores are frozen, so their polarisation is left out. The atoms described are any H, any hydroxyl's O, the nearest metal to any H on metal and, where electrons are trapped, the nearby metal or pair of metals whose spheres gain most s electrons in r²SCAN. Beside an H, those must also match the metals that hold the electrons in our DFT code. If that leaves no O or no metal, the most changed one is added, which is that within 4 Å whose 1s level the defect moves most, up or down. In, Ga and Zn count as bonded to O within 2.65, 2.35 and 2.5 Å, and to H within 2.45, 2.2 and 2.25, and H to O within 1.3.", "film's_making": "The film is modelled by 8 cubic, periodic and stoichiometric cells of 168 atoms, with no surface and no hydrogen of their own. A learned potential cooled each from a melt, at 3 K/ps from 1,900 to 700 K, at no pressure. r²SCAN relaxed the cells to zero pressure, though a cube keeps a shear stress of about 1 GPa, and aged them: it put a vacancy (neutral, and +2) or a proton at each O, or a hydride beside each metal atom, relaxed, undid that and relaxed again, and kept any form that was over 0.04 eV lower with no O–O or metal–metal bond. A wider search can still find lower ones. A sputtered or ALD film isn't made so, and its structure may differ.", "known_errors": "Against PySCF's r²SCAN with all electrons in 11 small molecules, the gradients at In, Ga and Zn were on average 10 to 12% too small with the usual potentials, and 2 to 4% with semicore ones, which free the next s and p shells. With either they were about 4% too small at O, and 3% too large at H. In four cells of amorphous InGaZnO₄, semicore potentials raised In's by 10%, Ga's by 9% and Zn's by 4%. No value here is corrected for that. In five defects' cells with the usual potentials, a cutoff of 600 eV or four k-points moved an element's in r²SCAN by under 1% on average. No larger cell was tried, and no second code has repeated a film.", "lab_check": "Against seven measured couplings of Zn, Ga and O in crystalline oxides and hydroxides, r²SCAN's median miss was 20%, which misses our bar of 15%, LAK's 20% and HSE06's 18%. r²SCAN's were 20 to 26% too small at three Ga, 43% at the one Zn, and up to 17% too large at three O. With semicore potentials, which we tried afterwards, its median miss was 18%. We found none at In or H, or in a film.", "series": "Quadrupole couplings: added H atoms in amorphous InGaZnO₄ (cooled at 3 K/ps)", "cell": {"name": "cell 6, site 148", "atoms_with_no_defect": "In24 Ga24 Zn24 O96", "side_Å": 12.9, "film's_density_g/cm³": 5.88}, "charge": "−1", "hydrogen_is": "a hydroxyl", "atoms_within_4_Å_of_the_defect_or_described_below,_by_their_numbers_in_this_cell,_xyz_in_Å": "H 168: 0.00 0.00 0.00; O 103: -0.06 -0.17 -0.96; O 117: -0.08 1.28 1.70; Ga 31: -1.75 0.44 -1.62; Ga 47: 1.58 0.39 -1.82; Zn 56: 1.83 1.55 1.10; O 148: 2.59 0.47 -0.30; O 98: -2.28 1.58 -0.23; O 115: 1.85 -2.40 0.21; O 79: -0.27 -1.59 2.61; Ga 37: -1.56 2.39 1.50; Ga 38: 1.26 -2.30 1.94; Zn 62: -1.61 -0.11 2.88; O 156: 1.29 2.02 -2.57; O 164: -1.42 1.69 -2.87; O 162: -2.30 -2.80 0.36; O 166: -3.07 -0.69 -2.11; O 147: 1.88 3.33 0.25; In 13: 3.67 -1.22 0.16; Zn 64: -1.64 3.28 -1.30; Zn 52: 1.14 -3.67 -0.98; In 21: -0.59 -1.79 -3.69", "about_this_form": ["In r²SCAN this form's highest filled level lies over the conduction edge or within 0.3 eV of it, so in a larger cell the band may take its electrons.", "Its H is bonded as at charge +1, and metals nearby trap the two further electrons. Except in Ga-rich films with no In, such forms nearly always lie over their site's form at +1 in HSE06, even with the Fermi level at the conduction edge."], "nuclei": [{"nucleus": "²H of atom 168", "is": "a hydroxyl's H", "neighbours_(and_how_many_O_each_metal_has)": "nearest O at 0.980 and 2.13 Å; its O has Ga at 1.91 Å (4 O), Ga at 1.93 Å (4 O)", "C_Q_MHz": {"r²SCAN": 0.256, "LAK": 0.256, "HSE06": 0.258}, "η": {"r²SCAN": 0.1, "LAK": 0.11, "HSE06": 0.1}}, {"nucleus": "¹⁷O of atom 103", "is": "a hydroxyl's O", "neighbours_(and_how_many_O_each_metal_has)": "Ga at 1.91 Å (4 O), Ga at 1.93 Å (4 O); H at 0.980 Å", "from_the_defect_Å": 0.98, "in_the_perfect_film": "Ga at 1.86 Å (4 O), Ga at 1.88 Å (4 O), In at 2.16 Å (5 O)", "moved_from_there_Å": 1.12, "in_the_perfect_film_in_r²SCAN": {"C_Q_MHz": 5.62, "η": 0.19}, "C_Q_MHz": {"r²SCAN": 7.19, "LAK": 7.04, "HSE06": 7.31}, "η": {"r²SCAN": 0.68, "LAK": 0.77, "HSE06": 0.66}}, {"nucleus": "¹¹⁵In of atom 21", "is": "a metal with a share of the trapped electrons", "neighbours": "O at 2.24, 2.29 and 2.39 Å; nearest metal Zn at 3.03 Å", "from_the_defect_Å": 4.14, "in_the_perfect_film": "O at 2.09, 2.16, 2.17, 2.17 and 2.20 Å; nearest metal Zn at 2.91 Å", "moved_from_there_Å": 0.24, "s_electrons_gained_in_r²SCAN": 0.33, "in_the_perfect_film_in_r²SCAN": {"C_Q_MHz": 296, "η": 0.32}, "C_Q_MHz": {"r²SCAN": 385, "LAK": 380, "HSE06": 395}, "η": {"r²SCAN": 0.35, "LAK": 0.41, "HSE06": 0.4}}], "other_atoms_within_4_Å": {"columns": "the atom (and its neighbours), its distance from the defect in Å, C_Q in MHz in the perfect film in r²SCAN, the same here in r²SCAN, LAK and HSE06, and η here in r²SCAN", "rows": ["O 117 (InGaZn2) 2.13 2.57 2.31 2.15 2.38 0.84", "Ga 31 (4 O) 2.42 16.6 15.6 15.9 -16.3 0.99", "Ga 47 (4 O) 2.44 -8.2 19.5 19.5 19.7 0.62", "Zn 56 (4 O) 2.63 -16.6 -17.1 -17.3 -17.9 0.71", "O 148 (InGaZn) 2.64 5.84 5.30 4.93 5.49 0.21", "O 98 (Ga2Zn2) 2.78 3.37 3.20 2.95 3.35 0.40", "O 115 (InGaZn) 3.03 5.33 5.04 4.63 5.28 0.25", "O 79 (GaZn2) 3.06 -5.79 -5.91 -5.56 -6.12 0.74", "Ga 37 (5 O) 3.23 -16.1 -15.2 -15.4 -15.9 0.95", "Ga 38 (4 O) 3.26 -25.9 -23.8 -23.9 -25.2 0.48", "Zn 62 (5 O) 3.30 11.3 13.4 13.7 13.7 0.88", "O 156 (Ga2Zn) 3.51 5.20 5.50 5.16 5.69 0.24", "O 164 (GaZn3) 3.62 -2.42 -2.91 -2.73 -3.07 0.44", "O 162 (In2Ga) 3.64 3.72 3.80 3.48 3.99 0.56", "O 166 (InGaZn) 3.79 4.89 4.98 4.65 5.35 0.65", "O 147 (InGaZn2) 3.83 1.56 -1.50 -1.46 1.54 0.96", "In 13 (6 O) 3.87 -241 -255 -254 -267 0.28", "Zn 64 (5 O) 3.89 -14.2 18.2 18.6 18.3 0.72", "Zn 52 (3 O) 3.97 53.6 52.0 53.0 52.5 0.32"]}, "run_times": ["r²SCAN ground state, with core levels and field gradients, in VASP, 2 runs (168 to 169 atoms): 719 to 799 s each on 16 vCPUs (AMD EPYC).", "LAK ground state, with core levels and field gradients, in VASP (169 atoms): 970 s on 16 vCPUs (Intel Xeon).", "HSE06 ground state, with core levels and field gradients, in VASP (169 atoms): 2,857 s on 16 vCPUs (AMD EPYC)."]}